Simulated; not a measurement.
{"fragment": "SiH2CH3", "formula": "SiCH5", "face": "MnP-type RhSi(011)", "about": "Part of a network of reactions for the thermal atomic layer deposition of RhSi on itself. The slab was cut from the crystal at rev-vdW-DF2's lattice (a = 5.570, b = 3.107, c = 6.393 Å), and is 7.0 Å thick, with its lowest 50% of atoms held and Si outermost. In rev-vdW-DF2 it had the lowest surface energy of 38 endings of 9 low-index faces that aren't polar, each in its smallest cell, at chemical potentials midway between those of the film's equilibria with its two neighbouring solids. In rev-vdW-DF2's tests of this slab with Cl, CO and an adatom, a finer k-mesh than the energies' moved an energy of adsorption by up to 0.02 eV (1.2%), and more held layers by 0.05 eV (3.8%), where the percentages are of those energies' mean size. The film is taken to be this form of the crystal, though it may grow in another, or be amorphous.", "method": "Plane-wave PAW DFT. rev-vdW-DF2 made the structures and vibrations, from starts that learned potentials proposed, and r²SCAN+rVV10, optB88-vdW and RPBE are single points on those structures. optB88-vdW is close kin to rev-vdW-DF2, so their agreement shows little, and RPBE has no dispersion, so it binds large fragments too weakly. A star marks what is adsorbed. Each fragment is alone in its cell on a clean face, where a film that grows is crowded and rough. Energies are electronic, with no zero-point energy unless they say so. The slab is Rh48Si48, with its lowest 48 atoms held, in a cell of 1.58 nm² by 25 Å, with a dipole correction. Its k-mesh is 2×2 shifted for structures and 2×2 shifted for energies, which are extrapolated from a Gaussian smearing of 0.2 eV. Each energy had a search for lower electronic states. rev-vdW-DF2's also tested for a magnet, and the other methods have spin only where it found one. Free molecules and solids were relaxed in rev-vdW-DF2 too, in cells and meshes of their own, and each method has one cutoff for them and the slab. Atoms count as bonded within 1.22 times the sum of their covalent radii plus 0.1 Å, and hollows of different stacking aren't told apart. Wavenumbers are with the slab held still, so by the reduced mass the stretch of a bond to one of its atoms is too low, by up to about half where that atom is much the lighter.", "search": "The learned potential PET-MAD relaxed 40 starts, which were made by docking it at random sites. It then tried 16 changes to the lowest. Another learned potential relaxed 96 more starts. DFT relaxed 5 of the proposed structures.", "known_errors": ["Against 9 binding energies of H, O and small molecules on Ru, Rh and Ir, derived from measurements, the mean absolute error was 0.33 eV (29% of the mean size) in rev-vdW-DF2, 0.49 (43%) in r²SCAN+rVV10, 0.33 (29%) in optB88-vdW and 0.29 (25%) in RPBE. In rev-vdW-DF2, all of them were too strong. RPBE's error is mostly that of NH₃ and two alkanes, which it binds too weakly or not at all. In rev-vdW-DF2, 7 differences between them of over 0.2 eV (0.61 on average) were 25% off, and 100% had the right sign. So rev-vdW-DF2 missed our pass mark (0.2 eV and 25%, with differences under 50% off and 85% right in sign). Trends between faces are barely tested. No measured case had a halogen, a precursor or a large ligand, or was on Mo or a compound.", "A random 75 early fragments were searched again, about three times as hard and from another seed. In rev-vdW-DF2 that found a state over 0.1 eV lower (3% of a mean formation energy) in 6 of them, by at most 0.8 eV. The larger ones among them had had about 50 to 65 starts on PET-MAD, where later ones have 112."], "first_starts_that_became_something_else_on_PET-MAD": {"SiHCH3* + H*": 1}, "formation_energy_eV": {"reaction": "CH4(g) + SiH4(g) → SiH2CH3* + 1.5 H2(g)", "rev-vdW-DF2": -1.03, "r²SCAN+rVV10": -1.14, "optB88-vdW": -0.93, "RPBE": -0.24, "range": "0.90 eV, 108% of their mean size (0.21 eV without RPBE)", "signs": "agree"}, "in_rev-vdW-DF2": {"bonded": "Si to 2 Rh; H to 1 Rh", "bonds_to_the_slab_Å": {"Si5–Rh(s)": [2.38, 2.49], "H7–Rh(s)": [1.79]}, "own_bonds_Å": {"C1–H2": 1.1, "C1–H3": 1.1, "C1–H4": 1.1, "C1–Si5": 1.88, "Si5–H6": 1.52, "Si5–H7": 1.66}, "bader_charge_e": 0.27, "bader_charges_e": {"C1": -0.71, "H2": 0.02, "H3": 0.02, "H4": 0.02, "Si5": 2.06, "H6": -0.65, "H7": -0.48}, "work_function_eV": {"clean": 4.84, "with_it": 4.61}, "d_band_centre_of_the_bonded_atoms_when_clean_eV": -2.06, "largest_move_of_a_slab_atom_Å": 0.28, "wavenumbers_cm-1": "61 107 175 183 214 276 458 627 670 706 756 864 1201 1228 1396 1397 1419 1984 2930 3012 3013", "poses_and_their_eV_above_it_on_the_structures_mesh": [["Si to 2 Rh; H to 1 Rh", 0.0], ["Si to 2 Rh; H to 1 Rh", 0.1], ["Si to 2 Rh and 1 Si; H to 1 Rh", 0.37], ["Si to 1 Rh and 1 Si; H to 1 Si", 0.48]], "structure_Å": "C1 0.00 0.00 2.73; H2 0.82 0.60 2.32; H3 -0.81 0.68 3.03; H4 0.36 -0.53 3.63; Si5 -0.63 -1.22 1.45; H6 -1.78 -2.01 2.08; H7 0.44 -2.49 1.47; Rh(s) -1.21 -0.37 -0.69; Rh(s) 0.82 -2.28 -0.26"}, "run_times": ["a search for a fragment's poses with the learned potential PET-MAD (103 atoms): 192 s on 16 vCPUs (AMD EPYC).", "relaxations with a learned potential, and not DFT (103 atoms): 12 s on one shared H100.", "rev-vdW-DF2 relaxation of a slab, 6 runs (96 to 103 atoms): 34 to 402 s each on 16 vCPUs (AMD EPYC, Intel Xeon).", "rev-vdW-DF2 single point on a slab, with a search for lower electronic states, 3 runs (96 to 103 atoms): 30 to 267 s each on 16 vCPUs (AMD EPYC).", "r²SCAN+rVV10 single point on a slab, with a search for lower electronic states, 2 runs (96 to 103 atoms): 138 to 139 s each on 16 vCPUs (AMD EPYC).", "optB88-vdW single point on a slab, with a search for lower electronic states, 2 runs (96 to 103 atoms): 26 to 95 s each on 16 vCPUs (AMD EPYC, Intel Xeon).", "RPBE single point on a slab, with a search for lower electronic states, 2 runs (96 to 103 atoms): 19 to 24 s each on 16 vCPUs (AMD EPYC).", "rev-vdW-DF2 force constants of an adsorbate by finite differences in the DFT code, 2 runs (103 atoms): 398 to 502 s each on 16 vCPUs (AMD EPYC)."]}